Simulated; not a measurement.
{"formula": "LiYbW2O8", "space_group": "P2/c", "property": "effective masses", "method": {"name": "r²SCAN without spin–orbit coupling or phonons, as the bare bands' conductivity masses, averaged over each edge's carriers at 300 K", "program": "The DFT code and BoltzTraP2 26.3.1"}, "notes": ["A carrier's mass is the harmonic mean over directions.", "The distance to the next band is the least at one k-point, among the states within 0.1 eV of the edge.", "The masses are averaged over magnetic domains.", "Spin–orbit coupling on its heavy atoms can change the masses markedly.", "The moments are held in their order, which a real crystal may have lost at 300 K. Another order, even of nearly the same energy, can halve or double a heavy mass.", "Values are capped at 50 mₑ. A heavier mass is only rough, and the interpolation's noise can make it far too light.", "Coordinates of k are in the reciprocal axes of the conventional cell.", "The remaining notes are on the crystal's structure and ground state.", "r²SCAN binds trivalent Yb too weakly, by about 0.6 eV for each Yb atom beyond its usual error, and divalent YbCl₂ by 0.4, in our tests against measurement. It also puts Yb's filled 4f levels too high, which narrows the gap of a compound of divalent Yb or closes it.", "Beside the open 4f shell of trivalent Ce, Eu or Yb, the gap in r²SCAN usually opens at the 4f levels, and was 4 to 8 times too narrow in our tests on five oxides.", "With spin–orbit coupling a gap in r²SCAN is usually too narrow, so it needn't be nearer the real one than the gap without.", "r²SCAN can choose the wrong magnetic order, or give one to a crystal that really has none."], "caution": "Some of these results are doubtful; see the notes after them.", "structure": {"cell": {"a": 4.964, "b": 5.864, "c": 10.839, "beta": 114.73}, "sites": [["Li", "2e", 0, 0.2306, 0.25], ["Yb", "2f", 0.5, 0.8161, 0.25], ["W", "4g", 0.2654, 0.32, 0.0159], ["O", "4g", 0.1552, 0.3936, 0.5976], ["O", "4g", 0.2267, 0.1262, 0.1336], ["O", "4g", 0.2821, 0.1356, 0.8876], ["O", "4g", 0.3466, 0.4071, 0.3881]], "relaxed_in": "r²SCAN", "starting_structure": "a calculated one from the Materials Project"}, "values": {"electron_mass_mₑ": "over 50", "electron_masses_by_direction_mₑ": {"along a": "over 50", "along b": "over 50", "normal to the ab plane": "over 50"}, "electron_density_of_states_mass_mₑ": 30, "effective_density_of_conduction_states_at_300_K_per_cm3": 4.1e+21, "conduction_bottom_at": "zone-boundary point k = (0.5, 0, 0)", "distance_to_the_next_conduction_band_of_its_spin_eV": 2.78, "hole_mass_mₑ": 31, "hole_masses_by_direction_mₑ": {"at 8° from the normal to the ab plane": 24, "along b": 25, "at 8° from a": "over 50"}, "hole_density_of_states_mass_mₑ": 13, "effective_density_of_valence_states_at_300_K_per_cm3": 1.1e+21, "valence_top_at": "zone-boundary point k = (0.5, 0, −0.5)", "distance_to_the_next_valence_band_of_its_spin_eV": 0.03}, "ground_state": {"method": "r²SCAN", "program": "dft", "energy_above_hull_meV_per_atom": 0, "magnetic_order": "antiferromagnetic", "kind_of_order_is_decided_in_this_method": false}, "notes_on_the_results": {"notes": ["The conduction band comes within 0.02 eV of its bottom at the zone-boundary point k = (0.5, 0, −0.5) too.", "Electrons, whose edge lies at the zone-boundary point k = (0.5, 0, 0): 200 mₑ along a, 300 along b and 1100 normal to the ab plane, with a harmonic mean of 330. Their band comes within 0.02 eV of that edge at the zone-boundary point k = (0.5, 0, −0.5), where the gap counts as direct. Their density-of-states mass, with all bands and valleys, is 29.6 mₑ. At the edge's own wavevector, the next band of its spin lies 3.17 eV higher. Among the states within 0.1 eV of the edge, that vertical distance falls to about 2.78 eV.", "Holes, whose edge lies at the zone-boundary point k = (0.5, 0, −0.5): 23.6 mₑ at 8° from the normal to the ab plane, 25.1 along b and 66 at 8° from a, with a harmonic mean of 30.8. Their density-of-states mass, with all bands and valleys, is 12.7 mₑ. At the edge's own wavevector, the next band of its spin lies 0.08 eV lower. Among the states within 0.1 eV of the edge, that vertical distance falls to about 0.03 eV.", "HSE06 puts the valence top at zone-boundary point k = (0.5, 0, 0), so the holes' masses may differ from these.", "The gap of these bands, 1.02 eV, is well under HSE06's, 4.64, so their edges may be other states than the real ones, or have other shapes.", "The remaining notes are on the crystal's structure and ground state.", "The crystal's relaxation moved far from the starting structure.", "The magnetic order is undecided, since the lowest states are too close to rank with confidence.", "A distortion to a lower symmetry strains the crystal by up to 0.6% and shifts atoms by up to 0.03 Å, which is averaged out in the structure that is given."], "on_the_method": {"known_error": "We have no test on magnets or on bands as narrow as its electrons' and holes', whose masses depend strongly on the functional, and whose real carriers often hop as small polarons."}}, "run_times": {"this_property": ["r²SCAN single point with band energies, 4 runs (24 atoms, 144 k-points, spin-polarised): from 90 s (bands at 107 k-points) to 3.0 min (bands at 320 k-points) on 16 vCPUs (AMD EPYC), summing to 8.8 min.", "BoltzTraP2, band interpolation and Boltzmann transport (24 atoms, 16 bands, 162 irreducible k-points): 5 s on 4 vCPUs (Intel Xeon).", "Together these used 2.3 vCPU-hours."]}}